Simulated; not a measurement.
{"what": "The passage of one N atom through graphene with a single C vacancy whose 3 rim atoms are replaced by N.", "series": ["Non-metal atoms through graphene with a single C vacancy whose 3 rim atoms are replaced by N (the atom changes)", "N atoms through openings in graphene (the opening changes)"], "method": "Plane-wave PAW DFT in VASP 6.6.1, with Gaussian smearing of 0.05 eV, and a correction of the energy for the cell's dipole. Structures, and every value that names no other method, are from r²SCAN+rVV10 on a shifted 2×2 k-mesh, at its own lattice constant. Structures, paths and vibrations are on quicker settings (450 eV, coarser grids and softer datasets), and the values under energies are single points at 500 eV. At each minimum and top the next lower total moment was tried too. So was the next higher, if the free guest and the empty sheet have that much, if moments were opposed, or if the gap for turning a spin was under 1.2 eV. Where a low-lying state had two or more unpaired electrons on separate atoms, one start with those opposed was tried as well. The values of HSE06+D3(BJ), rev-vdW-DF2, RPBE+D3(0) are single points at those structures, from r²SCAN+rVV10's lowest spin state and any of another total within 0.4 eV, and not their own minima or saddles. D3 is added by the library dftd3, with no three-body term. Each value under energies includes the change that r²SCAN+rVV10 gave on a shifted 4×4 k-mesh. The periodic cell is neutral, with one guest, and the sheet free-standing, with no substrate or field. Spin is collinear, with no spin–orbit coupling. Energies are static, with no zero-point or thermal terms, except where they say so.", "search": "The learned potential PET-MAD-S 1.6 proposed the structures: it dropped the atom on up to ten spots of each face (or of one, where they're alike) and put it at 16 random places in the sheet, all within 2.3 Å of the defect's middle, and relaxed 10 ways through, of which 2 had their minima relaxed in DFT. The minima and tops given here were then relaxed in r²SCAN+rVV10, with every atom free and the cell fixed, by our own optimiser. A hop's images were roughly relaxed across it, each with a spring to its proposed place, and its saddle was then converged with no spring. A saddle's order was tested only in the guest's own vibrations. The atom was also dropped into the widest channel in r²SCAN+rVV10 itself, and straight over the potential's best landing if that lay within the sheet and no other drop had reached it. The path is the lowest over all those hops, which may be joined through copies by symmetry. Hops that looked far lower than the highest weren't climbed. No path was tried on which the atom stays behind in place of one of the sheet's, or carries one away, so a lower route may exist.", "lab_check": "This kind missed its only measured barrier: r²SCAN+rVV10 gives 4.2 eV for H through flat graphene, four times the 1.0 eV that one lab infers for it (Sun et al., arXiv:1912.09220), perhaps of another process. H's binding to graphene is within 3% of a value inferred from its lifetime on graphite, and Si's bond in graphene's vacancy within 4% of its imaged length. Six of seven observed sites or moments are right. The exception is H on h-BN, which is seen on B in a thin film, and here rests unbonded. Nothing is checked for the chalcogenides, or for a barrier at a defect.", "known_errors": "The search can miss a lower path or minimum. Two random cases that were searched again, harder and from another seed, gave the same within 1 meV, which is too few to say how often. The cell's size is still untested for atoms. The other functionals are at the main one's lattice constant, so part of their spread is strain. In graphene and h-BN, RPBE gains about 0.8 eV for each Å by which the sheet's bonds lengthen in all, which can be most of a low barrier, and rev-vdW-DF2 a third of that. ", "definitions": "A minimum counts if the guest has pulled none of the sheet's atoms from its place and lies within 3.1 Å of the defect's axis, or else only where no other was found. A landing is the lowest such one that an atom dropped from that side relaxed into, which can lie within the sheet, or any lower one on the paths at over 0.5 Å from the middle on that side, if the way from there has the same top. A barrier is the path's top over that landing, so it leaves out the energy to get away again afterwards. The binding energy is the free atom's and the empty sheet's, less that of the deepest minimum that counts, which needn't lie on the path. A height is over the sheet's middle plane, as that lies about the atom. ", "empty_sheet": {"cell": "N3C68", "lattice_constant_A": 2.456, "faces_are_alike": true, "widest_straight_channel_radius_to_the_nuclei_A": 1.49, "buckling_A": 0.38, "cell_moment_muB": {"r²SCAN+rVV10": 1.0, "HSE06+D3(BJ)": 1.0, "rev-vdW-DF2": 0.72, "RPBE+D3(0)": 0.89}, "about": "It was relaxed from the lowest form that an earlier search, in our DFT code, had found from starts near the plain cut. One whose atoms have hopped to other sites could be lower.", "largest_move_as_the_opening_relaxed_A": 0.22}, "free_atom_moment_muB": {"r²SCAN+rVV10": 3.0, "HSE06+D3(BJ)": 3.0, "rev-vdW-DF2": 3.0, "RPBE+D3(0)": 3.0}, "outcome": "In r²SCAN+rVV10 the opening holds the atom 2.2 eV more tightly than the perfect sheet's face does, so getting away costs more than passing. The guest is one of the sheet's own elements, so it can fill an empty site, or change places with one of the sheet's atoms. Only its own passage was searched, and such an exchange may be far easier, so no rate is given.", "energies": {"barrier_from_above_eV": {"r²SCAN+rVV10": 1.73, "HSE06+D3(BJ)": 1.73, "rev-vdW-DF2": 1.75, "RPBE+D3(0)": 1.8}, "binding_energy_eV": {"r²SCAN+rVV10": 2.62, "HSE06+D3(BJ)": 2.53, "rev-vdW-DF2": 3.32, "RPBE+D3(0)": 2.95}, "top_over_the_free_atom_eV": {"r²SCAN+rVV10": -0.88, "HSE06+D3(BJ)": -0.8, "rev-vdW-DF2": -1.57, "RPBE+D3(0)": -1.15}, "deepest_minimum_over_half_a_molecule_of_N₂_eV": {"r²SCAN+rVV10": 2.16, "HSE06+D3(BJ)": 2.34, "rev-vdW-DF2": 1.8, "RPBE+D3(0)": 2.08}, "top_over_half_a_molecule_of_N₂_eV": {"r²SCAN+rVV10": 3.89, "HSE06+D3(BJ)": 4.07, "rev-vdW-DF2": 3.55, "RPBE+D3(0)": 3.88}, "deepest_minimum_over_an_adatom_on_the_perfect_sheet_eV": {"r²SCAN+rVV10": -2.16, "HSE06+D3(BJ)": -2.12, "rev-vdW-DF2": -2.54, "RPBE+D3(0)": -2.3}, "top_over_an_adatom_on_the_perfect_sheet_eV": {"r²SCAN+rVV10": -0.43, "HSE06+D3(BJ)": -0.39, "rev-vdW-DF2": -0.78, "RPBE+D3(0)": -0.5}}, "agreement": {"barrier_from_above": "The 4 functionals span 0.070 eV (4% of r²SCAN+rVV10's value), and agree on the sign.", "binding_energy": "The 4 functionals span 0.79 eV (30% of r²SCAN+rVV10's value), and agree on the sign.", "top_over_the_free_atom": "The 4 functionals span 0.77 eV (88% of r²SCAN+rVV10's value), and agree on the sign."}, "the_guest's_vibrations_per_cm": {"about": "Harmonic, and negative where imaginary. The sheet is held still, so the top's lowest, which is taken as the one along the path, can be real. Those under about 100, or 200 for H, are within the noise.", "at_the_landing_from_above": [386, 649, 750], "at_the_top": [-343, 830, 941]}, "what_zero_point_energy_would_add_to_the_barrier_eV": 0.0, "landing_from_above": {"height_A": 0.83, "nearest_neighbours_A": {"N": [1.43, 1.43]}, "moment_in_the_guest's_paw_sphere_muB": 0.0, "guest_bader_charge_e": -0.11, "largest_move_of_a_sheet_atom_A": 0.54, "cell_moment_muB": 0}, "top_of_the_path": {"height_A": -0.15, "nearest_neighbours_A": {"N": [1.36, 1.36]}, "moment_in_the_guest's_paw_sphere_muB": 0.35, "guest_bader_charge_e": -0.04, "largest_move_of_a_sheet_atom_A": 0.91, "cell_moment_muB": {"r²SCAN+rVV10": 0.95, "HSE06+D3(BJ)": 0.0, "rev-vdW-DF2": 0.77, "RPBE+D3(0)": 0.82}, "largest_opposed_moments_in_the_atoms'_spheres_muB": {"HSE06+D3(BJ)": [0.42, -0.08]}, "about_the_moments": "On the finer k-mesh r²SCAN+rVV10 gives the cell 0.43 μB, so these moments come partly from the coarser one.", "energy_of_deforming_the_sheet_alone_eV": 1.65}, "path": {"about": "From above to below, in r²SCAN+rVV10 on the quicker settings and the coarser mesh. Energies count from the landing from above, and the images' include the smearing's entropy. Images are only roughly relaxed, on springs, and can lie a few per cent over a saddle. Of two humps in a hop that mirror each other only one was climbed.", "steps": [{"minimum_eV": 0.0, "height_A": 0.83, "nearest_neighbours_A": {"N": [1.43, 1.43]}}, {"hop": "climbed", "top_eV": 1.78, "images_height_A": [0.83, 0.42, -0.15, -0.54, -0.56, -0.83], "images_eV": [0.0, 0.54, 1.77, 1.12, 0.71, 0.0], "images_cell_moment_muB": [0.0, 0.0, 0.9, 1.0, 2.0, 0.0]}, {"minimum_eV": 0.0, "height_A": -0.83, "nearest_neighbours_A": {"N": [1.43, 1.43]}}], "crosses_this_far_from_the_axis_A": 0.2, "higher_paths_tops_eV": [1.9, 1.91]}, "structures": {"about": "Cartesian positions in Å, from r²SCAN+rVV10, of the guest and then of 24 of the sheet's atoms about its way.", "cell": [[14.737, 0.0, 0.0], [-7.368, 12.762, 0.0], [0.0, 0.0, 14.0]], "empty": ["N 1.29 -0.75 -0.04", "C -1.17 2.14 -0.06", "N -0.01 1.50 -0.18", "C -1.22 3.56 -0.01", "C 1.27 -2.08 0.02", "C 2.48 -2.84 0.02", "C 2.44 -0.06 -0.06", "C 3.70 -0.72 -0.03", "C 1.16 2.13 -0.11", "C 2.41 1.39 -0.10", "C 0.00 4.27 -0.02", "C 1.22 3.56 -0.04", "C 3.70 -2.14 0.00", "C 3.64 2.10 -0.06", "C -3.69 -0.72 0.02", "C -3.69 -2.13 0.02", "C -2.47 -2.83 0.03", "C -2.44 -0.05 0.08", "N -1.30 -0.74 0.20", "C -3.65 2.11 0.01", "C -2.41 1.39 0.01", "C 0.00 -4.21 0.05", "C -1.26 -2.08 0.10", "C 0.00 -2.78 0.07"], "landing_from_above": ["N -0.18 0.10 0.84", "N 1.33 -0.77 -0.58", "C -1.25 2.13 0.17", "N -0.09 1.41 0.26", "C -1.24 3.54 0.07", "C 1.30 -2.09 -0.30", "C 2.49 -2.84 -0.15", "C 2.46 -0.08 -0.30", "C 3.71 -0.74 -0.15", "C 1.16 2.04 0.06", "C 2.40 1.34 -0.11", "C -0.01 4.23 0.07", "C 1.20 3.49 0.05", "C 3.72 -2.15 -0.15", "C 3.63 2.09 -0.05", "C -3.68 -0.70 0.07", "C -3.67 -2.11 0.07", "C -2.42 -2.78 0.05", "C -2.47 0.01 0.17", "N -1.27 -0.63 0.26", "C -3.70 2.14 0.13", "C -2.48 1.43 0.21", "C 0.01 -4.19 -0.05", "C -1.19 -2.03 0.06", "C 0.04 -2.75 -0.10"], "top_of_the_path": ["N -0.19 0.11 -0.32", "N 1.52 -0.88 -0.91", "C -1.27 2.16 0.10", "N -0.10 1.43 -0.04", "C -1.25 3.55 0.12", "C 1.34 -2.14 -0.44", "C 2.51 -2.86 -0.14", "C 2.52 -0.09 -0.44", "C 3.73 -0.74 -0.14", "C 1.16 2.06 -0.15", "C 2.40 1.34 -0.29", "C -0.01 4.24 0.06", "C 1.19 3.50 -0.05", "C 3.73 -2.16 -0.08", "C 3.64 2.09 -0.15", "C -3.70 -0.70 0.12", "C -3.68 -2.11 0.06", "C -2.43 -2.78 -0.05", "C -2.51 0.02 0.10", "N -1.29 -0.63 -0.04", "C -3.71 2.14 0.17", "C -2.49 1.44 0.13", "C 0.01 -4.20 -0.15", "C -1.20 -2.04 -0.15", "C 0.04 -2.75 -0.29"]}, "run_times": ["r²SCAN+rVV10 relaxations of the perfect sheet's unit in VASP, at eight lattice constants (2 atoms): 292 s on 8 vCPUs (AMD EPYC).", "r²SCAN+rVV10 relaxation in VASP, with any trials of other spin states, 7 runs (71 to 72 atoms): 1,064 to 14,984 s each on 16 vCPUs (AMD EPYC, Intel Xeon).", "a search for resting places and paths, by the learned potential PET-MAD-S 1.6 (72 atoms): 938 s on 8 vCPUs (AMD EPYC).", "r²SCAN+rVV10 relaxation of one image across its path, in VASP, 22 runs (72 atoms): 822 to 5,872 s each on 16 vCPUs (AMD EPYC, Intel Xeon).", "r²SCAN+rVV10 search for the lowest crossing of two spin states, in VASP, 3 runs (72 atoms): 7,296 to 16,264 s each on 16 vCPUs (AMD EPYC, Intel Xeon).", "r²SCAN+rVV10 search for a saddle in VASP, with the guest's vibrations and any trials of other spin states there, 4 runs (72 atoms): 6,150 to 14,017 s each on 16 vCPUs (AMD EPYC, Intel Xeon).", "r²SCAN+rVV10 search for a saddle in VASP, which didn't settle, 2 runs (72 atoms): 25,322 to 26,222 s each on 16 vCPUs (AMD EPYC).", "single points in VASP, with any trials of other spin states, by r²SCAN+rVV10, rev-vdW-DF2, RPBE+D3(0), 3 runs (71 to 72 atoms): 3,471 to 20,882 s each on 16 vCPUs (AMD EPYC).", "single points in VASP, with any trials of other spin states, by r²SCAN+rVV10, HSE06+D3(BJ), 3 runs (71 to 72 atoms): 1,839 to 10,976 s each on 32 vCPUs (AMD EPYC, Intel Xeon).", "single points in VASP, with any trials of other spin states, by r²SCAN+rVV10 (71 atoms): 3,670 s on 16 vCPUs (Intel Xeon).", "the guest's vibrations by finite differences, in r²SCAN+rVV10, in VASP (72 atoms): 825 s on 16 vCPUs (Intel Xeon).", "single points in VASP, with any trials of other spin states, by r²SCAN+rVV10, rev-vdW-DF2, RPBE+D3(0), 2 runs (1 to 2 atoms): 185 to 362 s each on 8 vCPUs (AMD EPYC, Intel Xeon).", "single points in VASP, with any trials of other spin states, by r²SCAN+rVV10, HSE06+D3(BJ), 2 runs (1 to 2 atoms): 123 to 265 s each on 8 vCPUs (AMD EPYC, Intel Xeon).", "single points in VASP, with any trials of other spin states, by r²SCAN+rVV10 (1 atoms): 145 s on 8 vCPUs (AMD EPYC).", "r²SCAN+rVV10 relaxation in VASP, with any trials of other spin states (2 atoms): 235 s on 8 vCPUs (AMD EPYC)."]}